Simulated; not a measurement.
{"formula": "Ba4PdO6", "space_group": "R-3c", "property": "lattice thermal conductivity", "of": {"temperature_K": 600}, "method": {"name": "the phonons' Boltzmann equation with three-phonon, four-phonon and isotope scattering, and wave-like tunnelling between branches, on forces from r²SCAN", "program": "The DFT code, phono3py 4.13 and FourPhonon 1.3, with our own scripts for the force constants", "known_error": "In our test of r²SCAN near 300 K on 7 crystals with such strongly damped phonons, it was typically a factor of 1.4 from the measured value, and mostly too low."}, "notes": ["The crystal is taken as perfectly ordered, and any mixing of its elements on one kind of site, as in a solid solution, would usually lower the conductivity, and greatly if their masses differ widely.", "The conductivity is a mean over directions, for the perfect lattice as it is at 0 K, whether or not that survives to this temperature.", "The force constants were fitted to the forces in 64 randomly displaced supercells, with Born charges found by perturbation theory with r²SCAN.", "The strongest bonds set the cubic forces' share, which says little of a loosely held atom.", "The carriers' medians are weighted by the heat that each mode carries, and that of the free path needn't be the product of the other two. These medians follow whichever modes still carry the heat, so more scattering can raise them.", "Branches are counted from the lowest at each wavevector.", "The phonons' mesh has 375 wavevectors, and a listed mode's share of the heat is that of all its equivalent wavevectors together. The modes nearest Γ also stand for the longer waves that the mesh misses, so their shares, and those of the lowest frequencies, depend on the mesh.", "Tunnelling between branches is in the conductivity, and is left out of the shares of the heat and of the medians.", "An element's sites are numbered in the order in which the structure lists them.", "Wavevectors q are in the reciprocal axes of the conventional cell.", "The remaining notes are on the crystal's structure and ground state.", "In our tests on compounds of Rh, Ir, Pd, Pt or Au with oxygen or a halogen, the gap in r²SCAN was typically 30 to 50% narrower than HSE06's, which may itself be too wide."], "caution": "Some of these results are doubtful; see the notes after them.", "structure": {"cell": {"a": 10.224, "c": 12.706}, "sites": [["Ba", "6a", 0, 0, 0.25], ["Ba", "18e", 0.3698, 0, 0.25], ["Pd", "6b", 0, 0, 0], ["O", "36f", 0.0216, 0.1766, 0.4058]], "relaxed_in": "r²SCAN", "starting_structure": "a calculated one from the Materials Project"}, "values": {"conductivity_W_per_m_K": 1.6, "conductivity_by_axis_W_per_m_K": {"a": 1.5, "b": 1.5, "c": 1.8}, "isotopically_pure_conductivity_W_per_m_K": 1.6, "conductivity_in_100_nm_grains_W_per_m_K": 1.4, "conductivity_by_axis_within_one_100_nm_grain_W_per_m_K": {"a": 1.3, "b": 1.3, "c": 1.6}, "frequency_below_which_heat_is_carried_in_100_nm_grains_cm-1": {"50%": 59, "90%": 209}, "percent_of_heat_by_the_lowest_three_branches_in_100_nm_grains": 52, "lattice_thermal_diffusivity_mm2_per_s": 0.69, "isochoric_heat_capacity_MJ_per_m3_K": 2.29, "heat_carriers": {"median_free_path_nm": 9.1, "median_speed_km_per_s": 2.1, "median_lifetime_ps": 4.2, "percent_of_heat_capacity_that_carries_half_the_heat": 0.95}, "frequency_below_which_heat_is_carried_cm-1": {"50%": 47, "90%": 183}, "percent_of_heat_by_frequency_cm-1": {"0 to 50": 52, "50 to 100": 24, "100 to 150": 9, "150 to 200": 6, "200 to 250": 2, "250 to 300": 0, "300 to 350": 1, "350 to 400": 2, "over 400": 4}, "percent_of_heat_by_branch": {"1": 17, "2": 24, "3": 19, "4": 2, "5": 6, "6": 1, "7 to 66": 32}, "modes_that_carry_the_most_heat": [{"branch": 3, "at": "q = (1/5, 0, 0)", "equivalent_wavevectors": 6, "frequency_cm-1": 34, "speed_km_per_s": 4.3, "lifetime_ps": 14, "percent_of_heat": 7.6}, {"branch": 2, "at": "q = (1/5, 0, 0)", "equivalent_wavevectors": 6, "frequency_cm-1": 18, "speed_km_per_s": 2.3, "lifetime_ps": 28, "percent_of_heat": 4.4}, {"branch": 3, "at": "q = (0, 0, 1/5)", "equivalent_wavevectors": 2, "frequency_cm-1": 27, "speed_km_per_s": 4.9, "lifetime_ps": 22, "percent_of_heat": 3.5}, {"branch": 2, "at": "q = (0, 1/5, 1/5)", "equivalent_wavevectors": 6, "frequency_cm-1": 24, "speed_km_per_s": 2.5, "lifetime_ps": 19, "percent_of_heat": 2.7}, {"branch": 3, "at": "q = (1/5, 0, 1/5)", "equivalent_wavevectors": 6, "frequency_cm-1": 41, "speed_km_per_s": 4.1, "lifetime_ps": 6.7, "percent_of_heat": 2.5}, {"branch": 2, "at": "q = (1/5, 0, 1/5)", "equivalent_wavevectors": 6, "frequency_cm-1": 24, "speed_km_per_s": 2.5, "lifetime_ps": 17, "percent_of_heat": 2.5}, {"branch": 1, "at": "q = (0, 1/5, 1/5)", "equivalent_wavevectors": 6, "frequency_cm-1": 22, "speed_km_per_s": 2.4, "lifetime_ps": 18, "percent_of_heat": 2.3}, {"branch": 1, "at": "q = (1/5, 0, 0)", "equivalent_wavevectors": 6, "frequency_cm-1": 17, "speed_km_per_s": 2.2, "lifetime_ps": 14, "percent_of_heat": 2.1}], "heat_capacity_weighted_anharmonic_linewidth_percent_of_frequency": 5.1, "cubic_forces_at_classical_thermal_displacements_percent_of_harmonic": 24, "four_phonon_percent_of_heat_carrying_phonons_scattering": 10, "tunnelling_percent_of_conductivity": 25}, "ground_state": {"method": "r²SCAN", "program": "dft", "energy_above_hull_meV_per_atom": 0, "magnetic_order": "none"}, "notes_on_the_results": {"notes": ["The conductivity would be 8% higher without four-phonon scattering, and unchanged in the relaxation-time approximation.", "Our own correction for the longest sound waves, which phono3py's mesh samples poorly, gives 10% of the conductivity.", "The grains' walls are taken to scatter every phonon. The conductivity in grains includes 0.39 W/(m K) of tunnelling, which was calculated again with the walls' scattering added to the modes' widths. The values by axis within one grain include tunnelling.", "Tunnelling isn't calculated again for the mean values without four-phonon scattering and with one isotope of each element, but is held at 0.39 W/(m K).", "By the fitted force constants, the lowest optical mode at Γ is 54 cm⁻¹, with 92% of its kinetic energy on Ba (66% on Ba1 and 26% on Ba2); and the lowest mode of the waves that double the cell, at q = (1/2, 0, 1/2), is 43 cm⁻¹, with 89% of its kinetic energy on Ba (57% on Ba2 and 32% on Ba1). A mode can be low because its atoms are heavy, so these shares needn't show which atom is held most loosely.", "At 600 K its phonons are strongly damped. Heat then also shifts their frequencies, which is left out, and can change the value by a third or more.", "A separate calculation of its harmonic spectrum, by frozen waves, found no imaginary mode at its own wavevectors."]}, "run_times": {"this_property": ["Drawing of randomly displaced supercells: 2 s on 4 vCPUs (AMD EPYC).", "r²SCAN single point, 68 runs: from 12 s (66 atoms, 6 k-points) to 70 s (110 atoms, 12 k-points) on 16 vCPUs (AMD EPYC), summing to 27 min.", "r²SCAN DFPT permittivity and Born charges with their ground state (22 atoms, 54 k-points, further k-points of its own for the field's response): 32 s on 16 vCPUs (AMD EPYC).", "phono3py and FourPhonon, phonon Boltzmann transport with three-phonon scattering and randomly sampled four-phonon processes, after a fit of force constants to given forces (22 atoms, 375 three-phonon q-points): 4.8 min on 16 vCPUs (Intel Xeon).", "Together these used 8.7 vCPU-hours."]}}